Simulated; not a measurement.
{"formula": "FeAm3O6", "space_group": "Cmc2_1", "property": "band gap", "method": {"name": "HSE06, without phonons or spin–orbit coupling", "program": "our DFT code", "known_error": "We have no test on such magnets, and in our tests on four magnetic dioxides of actinides HSE06 missed the measured gap by 0.3 eV on average."}, "notes": ["With americium this gap may depend on the code: in our one test, of its diiodide, VASP's was 0.4 eV narrower than our DFT code's.", "HSE06 can hold up moments and open a false gap in a compound that is really a metal, as many with one d electron or a mixed valence are.", "HSE06 with spin–orbit coupling isn't set up here for magnets.", "Spin–orbit coupling, which is left out, splits a partly filled f shell, and may change this gap markedly.", "Coordinates of k are in the reciprocal axes of the conventional cell.", "The remaining notes are on the crystal's structure and ground state.", "Nearly all the compounds of Am from which the hull is built are copies of like elements' compounds, so a missing competing phase is likelier than usual.", "A partly filled 5f shell has several states in r²SCAN, and a calculation can end in one that is up to 0.1 eV per atom above the lowest, with another gap and another ranking of the magnetic orders. In our tests against measurement, r²SCAN bound trivalent americium too weakly, by about 0.8 eV for each Am atom, and tetravalent by 0.4. So it can make americium divalent where it really isn't.", "The ground state's moments on americium are the spins alone, without the orbital moments that spin–orbit coupling brings. In trivalent americium, the usual kind, the orbital moment cancels the spin, so americium may really have no moment.", "r²SCAN puts the filled 5f levels of americium too high and the empty ones too low, so the real gap may be much wider than r²SCAN's, as it was by 1.5 to 2 eV in our tests of three dioxides.", "r²SCAN+U can choose the wrong magnetic order, or give one to a crystal that really has none."], "caution": "The crystal's structure or ground state is in some doubt; see the notes after the results.", "values": {"band_gap_eV": 2.16, "gap_type": "direct", "valence_top_at": "zone-boundary point k = (0, 1, 0)", "conduction_bottom_at": "zone-boundary point k = (0, 1, 0)", "least_direct_gap_eV": 2.16, "band_gap_with_spin_orbit_eV": null, "sizes_of_the_largest_moments_within_atomic_spheres_μB": {"Am": 5.4, "Fe": 3.73, "O": 0.21}}, "structure": {"cell": {"a": 9.094, "b": 11.468, "c": 5.546}, "sites": [["Fe", "4a", 0, 0.1908, 0], ["Am", "4a", 0, 0.3927, 0.4244], ["Am", "8b", 0.192, 0.1064, 0.4621], ["O", "4a", 0, 0.0403, 0.1435], ["O", "4a", 0, 0.2148, 0.6627], ["O", "8b", 0.1542, 0.264, 0.1798], ["O", "8b", 0.1597, 0.4841, 0.6938]], "relaxed_in": "r²SCAN+U (U = 2.5 eV on Fe)", "starting_structure": "a guess, made by putting other elements into another crystal's structure, with its cell estimated from like compounds, by learned potentials and a fit to DFT's volumes"}, "ground_state": {"method": "r²SCAN+U", "program": "our DFT code", "energy_above_hull_meV_per_atom": 7, "band_gap_eV": 0.19, "band_gap_with_spin_orbit_eV": 0.0, "magnetic_order": "ferrimagnetic"}, "notes_on_the_results": {"notes": ["Both edges belong to the majority spin.", "The remaining notes are on the crystal's structure and ground state.", "The lowest calculated mixture of competing phases rests on the fitted energy of Fe, with which that metal's compounds are usually off by 0.1 eV for each of its atoms, and seldom by over 0.3. Alloys and other metal-rich compounds of Fe are left out in r²SCAN+U, and one of them might lower the mixture."]}, "run_times": {"this_property": ["Our DFT code, HSE06 single point with band energies, 3 runs (20 atoms, 36 k-points, bands at 5 k-points, spin-polarised): 5.5 to 12 min each on 16 vCPUs, summing to 29 min.", "Our DFT code, PBEsol+U single point, 2 runs (20 atoms, 8 k-points, spin-polarised): 25 to 38 s each on 4 vCPUs (Intel Xeon).", "Our DFT code, PBEsol+U search for the lowest filling of the orbitals (20 atoms, 8 k-points, spin-polarised, light settings): 2.9 min on 4 vCPUs (Intel Xeon).", "Together these used 8.0 vCPU-hours."]}}